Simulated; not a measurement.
{"formula": "Sr2MnO3Br", "space_group": "P4/nmm", "property": "electric field gradients and quadrupole couplings", "method": {"name": "r²SCAN+U+rVV10 (U = 1.7 eV on Mn)", "program": "dft", "known_error": "In our tests on 74 crystals, none a known magnet or with a U, 83 quadrupole couplings lay typically 10% from the measured ones, but small ones can be far off, and in four salts with nearly degenerate d orbitals Fe's Mössbauer splittings were mostly 1.6 to 3 times too large."}, "notes": ["The gradients are for atoms at rest. Vzz is the tensor's principal value of largest size. A coupling is the size of eQVzz/h, for the isotope's tabulated quadrupole moment Q (Stone, IAEA, INDC(NDS)-0833, 2021). A site's number counts its element's sites in the structure's order.", "The gradients are those of the magnetic state, whose order, uneven filling of the orbitals or slight distortion can give a site a gradient or an asymmetry that the structure's symmetry forbids. Where it makes a site's atoms differ, the largest is given. An NQR line leaves out the hyperfine field of that order, which would split it.", "The remaining notes are on the crystal's structure and ground state.", "r²SCAN+U+rVV10 can choose the wrong magnetic order, or give one to a crystal that really has none."], "caution": "Some of these results are doubtful; see the notes after them.", "structure": {"origin_choice": 2, "cell": {"a": 3.874, "c": 15.504}, "sites": [["Sr", "2c", 0.25, 0.25, 0.0864], ["Sr", "2c", 0.25, 0.25, 0.3214], ["Mn", "2c", 0.25, 0.25, 0.8017], ["O", "2c", 0.25, 0.25, 0.9299], ["O", "4f", 0.75, 0.25, 0.2162], ["Br", "2c", 0.25, 0.25, 0.5856]], "relaxed_in": "r²SCAN+U+rVV10 (U = 1.7 eV on Mn)", "starting_structure": "a calculated one, made by putting other elements into a structure from the Materials Project or the Crystallography Open Database and relaxing it with the learned potential PET-OMat"}, "values": {"sites": {"Sr1": {"Vzz_1e21_V_per_m2": -4.1, "asymmetry": 0.0, "isotope": "87Sr", "quadrupole_coupling_size_MHz": 30.2, "highest_NQR_line_MHz": 5.03}, "Sr2": {"Vzz_1e21_V_per_m2": -0.45, "asymmetry": 0.0, "isotope": "87Sr", "quadrupole_coupling_size_MHz": 3.32, "highest_NQR_line_MHz": 0.553}, "Mn": {"Vzz_1e21_V_per_m2": -3.87, "asymmetry": 0.0, "isotope": "55Mn", "quadrupole_coupling_size_MHz": 30.9, "highest_NQR_line_MHz": 9.27}, "O1": {"Vzz_1e21_V_per_m2": 1.63, "asymmetry": 0.0, "isotope": "17O", "quadrupole_coupling_size_MHz": 1.01, "highest_NQR_line_MHz": 0.302}, "O2": {"Vzz_1e21_V_per_m2": 8.67, "asymmetry": 0.46, "isotope": "17O", "quadrupole_coupling_size_MHz": 5.37, "highest_NQR_line_MHz": 1.55}, "Br": {"Vzz_1e21_V_per_m2": 2.04, "asymmetry": 0.0, "Vzz_axis": "along c (towards a neighbouring Mn)", "isotope": "79Br", "quadrupole_coupling_size_MHz": 15.2, "highest_NQR_line_MHz": 7.62}}}, "ground_state": {"method": "r²SCAN+U+rVV10", "program": "dft", "energy_above_hull_meV_per_atom": 10, "magnetic_order": "ferromagnetic", "kind_of_order_is_decided_in_this_method": false}, "notes_on_the_results": {"notes": ["By Löwdin's projections, Br's p orbital along the axis of Vzz holds 1.80 electrons, and the two across it 1.79 each on average. These counts move charge from anions to cations, so they compare only between sites with like neighbours, and to about 0.03 electron. In our tests an imbalance of under 0.2 electron followed the gradient poorly.", "At Sr1, Sr2, Mn, O1 and O2, a coarser mesh of k-points may change the gradient by up to a quarter, or by 0.04 × 10²¹ V/m² where it is small.", "The remaining notes are on the crystal's structure and ground state.", "The magnetic order is undecided, since the lowest states are too close to rank with confidence.", "The Mn ions lie on a symmetry axis and, by a rough count from the net moment, may have their d level partly filled, and no run started from a Jahn–Teller distortion that alternates from ion to ion. So r²SCAN+U+rVV10 could have missed a gap that needs such a distortion, or an order of the orbitals or charges.", "The electrons with a U may settle in several states, and this is the lowest that a search found in this cell.", "The crystal comes out as a metal with its U, which suits insulators: a U favours moments, and an order of charges or orbitals that would open a gap can be missed."]}, "run_times": {"this_property": ["r²SCAN+U+rVV10 single point with electric field gradients, 2 runs (14 atoms, spin-polarised): 37 s (392 k-points) and 54 s (864 k-points) on 16 vCPUs (Intel Xeon).", "r²SCAN+U+rVV10 single point (14 atoms, 392 k-points, spin-polarised): 39 s on 16 vCPUs (Intel Xeon).", "Together these used 35 vCPU-minutes."]}}